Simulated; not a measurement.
{"formula": "Sb2Te2Se", "space_group": "R-3m", "property": "core-level binding energy in X-ray photoemission", "of": {"line": "Sb 3d5/2"}, "method": {"name": "HSE06 without the valence electrons' spin–orbit coupling, with a core electron taken out of one atom in a supercell of 45 atoms, and the valence electrons relaxed (ΔSCF)", "program": "dft", "known_error": "In our tests without moments, this calculation in HSE06 put 15 measured lines of elements past Ti too low by 0.4 to 2.8 eV, so only differences between one element's crystals should be set against measurements."}, "notes": ["The hole leaves the supercell charged. The DFT code adds 0.07 eV for its periodic images, with the electrons' permittivity of 18.6 to 33.2 that it gives in r²SCAN.", "Counted from the valence band's top, an energy tells as much of that top as of the atom's charge, and a spectrum that is counted from the Fermi level would lie higher.", "If the valence band's top is mainly of the p states of Te, spin–orbit coupling would raise it, and the energy with it, by tenths of an eV.", "The energies are the calculation's own, with no measured line to set their scale. In the supercell, the DFT code's search for a lower state of the electrons was off. Satellites, vibrations and surfaces are left out.", "The remaining notes are on the crystal's structure and ground state.", "The ground state's two gaps alone don't show whether spin–orbit coupling has inverted the bands.", "Without spin–orbit coupling, a narrow gap in r²SCAN+rVV10 of a compound of Sb, Te, Hg or Tl can be too wide as well as too narrow.", "With spin–orbit coupling a gap in r²SCAN+rVV10 is usually too narrow, unless the bands are inverted, so it needn't be nearer the real one than the gap without."], "caution": "The crystal's structure or ground state is in some doubt; see the notes after the results.", "values": {"binding_energy_from_the_valence_band_top_eV": 526.19, "counted_from": "the valence band's top"}, "structure": {"cell": {"a": 4.199, "c": 30.499}, "sites": [["Sb", "6c", 0, 0, 0.3919], ["Te", "6c", 0, 0, 0.218], ["Se", "3a", 0, 0, 0]], "relaxed_in": "r²SCAN+rVV10", "starting_structure": "a measured one from the Crystallography Open Database"}, "ground_state": {"method": "r²SCAN+rVV10", "program": "dft", "energy_above_hull_meV_per_atom": 0, "magnetic_order": "none"}, "notes_on_the_results": {"notes": ["The same calculation in plain r²SCAN gives 528.75 eV. Part of that difference is the core's own, and alike in all of the element's crystals.", "The remaining notes are on the crystal's structure and ground state.", "Learned potentials relaxed some other structures of this formula and put them higher, and DFT didn't calculate them, so one may still be lower."]}, "run_times": {"this_property": ["HSE06 single point (5 atoms, 54 k-points): 15 s on 16 vCPUs (AMD EPYC).", "r²SCAN DFPT permittivity and Born charges with their ground state (5 atoms, 338 k-points, further k-points of its own for the field's response): 46 s on 16 vCPUs (AMD EPYC).", "pydefect, image-charge correction: 2 s on 4 vCPUs (AMD EPYC).", "HSE06 ΔSCF core-level binding energy from a ground state and a spin-polarised core-hole run (45 atoms, 6 k-points): 28 min on 32 vCPUs (Intel Xeon).", "r²SCAN+rVV10 single point (5 atoms, 54 k-points): 6 s on 4 vCPUs (AMD EPYC).", "r²SCAN single point (5 atoms, 54 k-points): 5 s on 4 vCPUs (AMD EPYC).", "r²SCAN ΔSCF core-level binding energy from a ground state and a spin-polarised core-hole run (45 atoms, 6 k-points): 2.6 min on 16 vCPUs (AMD EPYC).", "Together these used 16 vCPU-hours."]}}